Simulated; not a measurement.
{"formula": "BaWO4", "space_group": "I4_1/a", "property": "the elastic constants, and the bulk, shear and Young's moduli", "method": {"name": "small strains, starting from the crystal as relaxed in MS2", "program": "VASP 6.6.1", "run_in": "MS2", "as_run": ["VASP strained the relaxed crystal, in MS2."], "in_general": "The cell is strained slightly along each independent direction, its atoms are relaxed, and the elastic constants are read from the stresses, in the ground state's own method and magnetic order. The moduli are Hill's means for a dense polycrystal at 0 K. They say how a perfect crystal gives at first, and nothing of when it yields or breaks. Our DFT code, VASP or ABINIT gives the forces and stresses, and our own scripts fit the constants to them. Outside our DFT code they also relax the atoms, and they correct VASP's stress for its cutoff."}, "notes": ["VASP strained the relaxed crystal, in MS2."], "values": {"bulk_modulus_in_GPa": 61, "shear_modulus_in_GPa": 25, "Young's_modulus_in_GPa": 66}, "structure": {"origin_choice": 2, "cell": {"a": 5.633, "c": 12.693}, "sites": [["Ba", "4a", 0, 0.25, 0.125], ["W", "4b", 0, 0.25, 0.625], ["O", "16f", 0.1245, 0.0186, 0.7037]], "relaxed_in": "MS2", "starting_structure": "a calculated one from the Materials Project"}, "notes_on_the_results": {"notes": ["Elastic constants in GPa (atoms relaxed under strains of about 1%, x along a and y in the plane of a and b): C₁₁ = 95.9, C₁₂ = 55.8, C₁₃ = 43.4, C₃₃ = 81.3, C₄₄ = 26.7, C₆₆ = 34.1, C₁₆ = −10.3.", "A polycrystal, by Hill's mean: bulk modulus 61.5 GPa, shear modulus 24.9 GPa, Young's modulus 65.8 GPa, Poisson's ratio 0.32."]}, "run_times": {"this_calculation": ["The learned potential PET-OMat, finite-difference Hessian to precondition DFT's relaxation, 5 runs (12 atoms): 8 to 10 s each on 4 vCPUs (AMD EPYC), summing to 45 s.", "VASP, MS2 relaxation in a fixed cell for the elastic constants, 5 runs (12 atoms, 5×5×5 k-mesh): from 2.1 min (3 steps) to 17 min (9 steps) on 16 vCPUs, summing to 44 min.", "Together these used 12 vCPU-hours."]}}